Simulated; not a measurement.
{"reaction": "SiMe2(NH2)2 → SiMe2(NH2) + NH2", "what": "Loss of NH2 from diaminodimethylsilane as a radical, in the gas", "ligands": {"Me": "methyl", "NH2": "amido"}, "about": "Each species is calculated as one uncharged molecule in vacuum, in its lowest form found, whatever its form in a real solid, liquid or vapour. Molecules are chosen to fill series, and some have never been made.", "series": ["Loss of NH2 from MMe2(NH2)2 as a radical, in the gas", "Loss of X from SiMe2X2 as a radical, in the gas", "Loss of NH2 from Si(NH2)2Z2 as a radical, in the gas", "Loss of NH2 from Si(NH2)ₙMe₄₋ₙ as a radical, in the gas"], "method": {"program": "The DFT code, in Gaussian basis sets, with all electrons and scalar relativity (X2C).", "structures": "Shapes, conformers and spins were searched with the learned potential OrbMol-v2. The lowest few of each spin were then relaxed in PBE0-D3(BJ), which also gave the harmonic vibrations. That used x2c-TZVPPall on C and H, and the energies' basis on other atoms.", "energies": "Single points on those structures, each with a search for lower electronic states, in x2c-TZVPPall (quadruple zeta from K on) with added diffuse functions, and with no counterpoise correction. Open shells are unrestricted, and so is a singlet where that lowers it. Each species has the spin that is lowest in ωB97M-V, which is the main method. ωB97M(2) is a double hybrid.", "CCSD(T)": "On restricted Hartree–Fock orbitals, in x2c-TZVPPall, plus MP2's change on going to x2c-QZVPPall with added diffuse functions. Hf to Hg instead have cc-pwCVTZ-PP and cc-pwCVQZ-PP, with core potentials. The valence is correlated, with any shells just under it, and the rest is frozen. It isn't extrapolated to a complete basis.", "thermal_terms": "An ideal gas at 1 bar, of rigid rotors with PBE0-D3(BJ)'s unscaled harmonic vibrations. The entropy of modes under about 100 cm⁻¹ is damped by Grimme's formula. Only one conformer counts, so entropies and free energies of floppy molecules are rough. All the methods share these terms, and the spin–orbit shift.", "charges_and_bond_orders": "Intrinsic charges and spin populations come from the DFT code's own form of intrinsic atomic orbitals, and bond orders are Wiberg–Mayer indices in similar orbitals.", "spin_orbit_coupling": "Only degenerate radicals' first-order lowering is counted, from their PBE0 orbitals, or for a free atom from the DFT code's built-in PBE atom."}, "check_against_measurements": "This reaction counts as unchecked, as the check had too few cases like it. On 36 measured main-group bond enthalpies (nearly all to H, halogens or alkyls, and none of them to Ga or In), ωB97M-V is off by a mean of 10 kJ/mol (3.1%), and passes the marks that were set beforehand.", "check_of_the_search": "Of 139 random reactions that were searched again, with 2.5 times the effort and other random starts, 0 of 263 species and 2 of 32 saddles came out over 4 kJ/mol lower. The largest fall in a barrier was 41 kJ/mol (13%). The reaction enthalpies moved by a mean of 0.1 kJ/mol (0.04%). That leaves out 1 whose repeat hadn't ended.", "products_less_reactants": {"enthalpy_at_298_K_kJ_per_mol": {"ωB97M-V": 465.4, "PBE0-D3(BJ)": 438.2, "r²SCAN-D4": 428.5, "ωB97M(2)": 464.4, "CCSD(T)": 456.7}, "agreement": "The 5 values agree on its sign. They span 37 kJ/mol, or 8% of ωB97M-V's.", "its_parts_kJ_per_mol": {"ωB97M-V electronic energy": 481.0, "spin–orbit shift": 0.0, "PBE0-D3(BJ) zero-point energy": -20.6, "heating to 298 K": 5.0}, "PBE0-D3(BJ)_entropy_at_298_K_J_per_mol_K": 167, "ωB97M-V_Gibbs_energy_at_1_bar_kJ_per_mol": {"298 K": 416, "500 K": 382, "700 K": 349}, "D3(BJ)_dispersion's_part_of_PBE0's_value_kJ_per_mol": 6.2}, "the_broken_bond_in_PBE0-D3(BJ)": {"ligand": "NH2", "distances_Å": {"Si–N": 1.721}, "bond_order": 0.87, "relaxed_force_constant_N_per_m": 386, "ligand's_intrinsic_charge_e": -0.38, "ligand's_Bader_charge_e": -0.79, "electronic_energy_to_part_the_unrelaxed_fragments_kJ_per_mol": 467, "their_relaxation_afterwards_kJ_per_mol": {"the rest": -10, "the ligand": -5}}, "ceilings_on_the_rate": {"method": "A rough ceiling, as no path was searched: the equilibrium constant, times the rate at which the two products would rejoin if every collision of hard spheres 5 Å across did so, and at most kT/h. A barrier to rejoining, a change of spin or the need to line up makes the real rate lower, perhaps by powers of ten. It's the forward rate alone, in the high-pressure limit, so a small molecule at a reactor's pressure can be far slower, and a surface far faster. The rates aren't checked against measurements, and an error of 10 kJ/mol changes one 8-fold at 300 °C. The methods share their entropies, whose error can be tenfold too, and isn't in the spread.", "200 °C": {"log10_of_the_rate_per_s": {"ωB97M-V": -32.6, "PBE0-D3(BJ)": -29.6, "r²SCAN-D4": -28.6, "ωB97M(2)": -32.5, "CCSD(T)": -31.7}, "spread_across_methods_in_powers_of_ten": 4.1, "in_ωB97M-V": {"set_by": "the products' parting", "ΔH_kJ_per_mol": 465, "log10_of_the_prefactor_of_exp(−ΔH/RT)_per_s": 18.7}}, "300 °C": {"log10_of_the_rate_per_s": {"ωB97M-V": -23.7, "PBE0-D3(BJ)": -21.3, "r²SCAN-D4": -20.4, "ωB97M(2)": -23.6, "CCSD(T)": -22.9}, "spread_across_methods_in_powers_of_ten": 3.4, "in_ωB97M-V": {"set_by": "the products' parting", "ΔH_kJ_per_mol": 464, "log10_of_the_prefactor_of_exp(−ΔH/RT)_per_s": 18.5}}, "400 °C": {"log10_of_the_rate_per_s": {"ωB97M-V": -17.5, "PBE0-D3(BJ)": -15.4, "r²SCAN-D4": -14.6, "ωB97M(2)": -17.4, "CCSD(T)": -16.8}, "spread_across_methods_in_powers_of_ten": 2.9, "in_ωB97M-V": {"set_by": "the products' parting", "ΔH_kJ_per_mol": 463, "log10_of_the_prefactor_of_exp(−ΔH/RT)_per_s": 18.4}}}, "species": [{"species": "SiMe2(NH2)2", "name": "diaminodimethylsilane", "formula": "C2H10N2Si", "spin": "singlet", "starts_relaxed": {"by the learned potential": 32, "by DFT, until clearly higher": 2}, "in_PBE0-D3(BJ)": {"bonds_to_the_centre": [{"ligand": "Me", "count": 2, "distances_Å": {"Si–C": 1.871}, "bond_order": 0.83, "relaxed_force_constant_N_per_m": 284, "ligand's_intrinsic_charge_e": -0.33}, {"ligand": "NH2", "count": 2, "distances_Å": {"Si–N": 1.721}, "bond_order": 0.87, "relaxed_force_constant_N_per_m": 386, "ligand's_intrinsic_charge_e": -0.38}], "angles_degrees": {"C–Si–C": [109], "C–Si–N": [105, 116], "N–Si–N": [105]}, "centre's_charge_e": {"intrinsic": 1.41, "Bader": 3.02}, "dipole_moment_D": 0.11, "highest_filled_level_eV": -6.94, "orbital_gap_eV": 6.63, "zero_point_energy_kJ_per_mol": 331.4, "entropy_at_298_K_J_per_mol_K": 369, "strongest_harmonic_infrared_bands_[cm⁻¹,km/mol]": [[360, 153], [417, 125], [902, 160], [932, 202], [1575, 128]], "atoms_Å": "Si 0.000 0.000 0.000; C 1.528 -0.934 0.542; H 2.267 -0.978 -0.262; H 2.001 -0.463 1.408; H 1.275 -1.958 0.823; C -1.276 -0.078 1.367; H -0.861 0.300 2.304; H -1.610 -1.104 1.546; H -2.153 0.523 1.119; N 0.555 1.571 -0.431; H -0.087 2.260 -0.784; H 1.316 2.002 0.067; N -0.798 -0.599 -1.402; H -0.320 -0.632 -2.287; H -1.484 -1.331 -1.331"}}, {"species": "SiMe2(NH2)", "name": "amidodimethylsilicon", "formula": "C2H8NSi", "spin": "doublet", "⟨S²⟩_in_ωB97M-V": 0.751, "starts_relaxed": {"by the learned potential": 24, "by DFT, until clearly higher": 1}, "in_PBE0-D3(BJ)": {"bonds_to_the_centre": [{"ligand": "Me", "count": 2, "distances_Å": {"Si–C": 1.876}, "bond_order": 0.92, "relaxed_force_constant_N_per_m": 271, "ligand's_intrinsic_charge_e": -0.29}, {"ligand": "NH2", "count": 1, "distances_Å": {"Si–N": 1.734}, "bond_order": 0.98, "relaxed_force_constant_N_per_m": 368, "ligand's_intrinsic_charge_e": -0.34}], "angles_degrees": {"C–Si–C": [112], "C–Si–N": [107]}, "centre's_charge_e": {"intrinsic": 0.92, "Bader": 2.15}, "centre's_intrinsic_spin_population": 0.77, "dipole_moment_D": 0.75, "highest_filled_level_eV": -4.78, "orbital_gap_eV": 3.49, "zero_point_energy_kJ_per_mol": 260.3, "entropy_at_298_K_J_per_mol_K": 342, "strongest_harmonic_infrared_bands_[cm⁻¹,km/mol]": [[463, 166], [828, 46], [875, 164], [1260, 39], [1582, 53]], "atoms_Å": "Si 0.000 0.000 0.000; C 0.267 -0.197 1.847; H -0.397 -0.955 2.267; H 1.293 -0.503 2.055; H 0.075 0.751 2.360; C 1.078 1.359 -0.716; H 0.885 2.305 -0.201; H 0.886 1.501 -1.781; H 2.135 1.110 -0.600; N -1.651 0.473 -0.236; H -2.382 -0.061 0.208; H -1.950 0.767 -1.152"}}, {"species": "NH2", "name": "aminyl radical", "formula": "H2N", "smiles": "[NH2]", "spin": "doublet", "⟨S²⟩_in_ωB97M-V": 0.753}], "run_times": ["search over shapes, conformers and spins, with the learned potential OrbMol-v2, 3 runs (3 to 15 atoms): 13 to 73 s each on 4 vCPUs (AMD EPYC).", "PBE0-D3(BJ) relaxations and vibrations, in the DFT code, 3 runs (3 to 15 atoms): 11 to 105 s each on 4 vCPUs (AMD EPYC).", "single points in four functionals, with PBE0's charges and bond orders, in the DFT code, 3 runs (3 to 15 atoms): 13 to 81 s each on 4 vCPUs (AMD EPYC).", "CCSD(T) in a triple-zeta basis, and MP2 in a quadruple-zeta one, in the DFT code (15 atoms): 43 s on 16 vCPUs (AMD EPYC).", "CCSD(T) in a triple-zeta basis, and MP2 in a quadruple-zeta one, in the DFT code (12 atoms): 91 s on 8 vCPUs (AMD EPYC).", "CCSD(T) in a triple-zeta basis, and MP2 in a quadruple-zeta one, in the DFT code (3 atoms): 6 s on 4 vCPUs (AMD EPYC).", "PBE0-D3(BJ) single points of the two unrelaxed fragments, in the DFT code (12 atoms): 7 s on 4 vCPUs (AMD EPYC)."]}